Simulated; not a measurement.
{"formula": "LaMnAgGe2", "space_group": "I-4m2", "property": "magnetic moments under pressure", "method": {"name": "r²SCAN, from cells of slightly less and more volume with the shape and atoms relaxed, at 0 K", "program": "dft", "known_error": "In our tests of r²SCAN on three strongly magnetic metals, the net moment's fall with pressure was within 12% of the measured one in two of them, but three times too small in YFe₂, and in 29 crystals whose d ln m/d ln V was 1 or more, another meta-GGA found no magnetic order in half, and typically differed by a factor of two in the rest."}, "notes": ["The remaining notes are on the crystal's structure and ground state.", "r²SCAN can give a metal moments that are too large, or that the real one lacks, and can choose the wrong order."], "values": {"log_moment_slope_with_log_volume": 0.31, "hydrostatic_bulk_modulus_GPa": 85.8}, "structure": {"cell": {"a": 4.322, "c": 10.936}, "sites": [["La", "2a", 0, 0, 0], ["Mn", "2c", 0, 0.5, 0.25], ["Ag", "2d", 0, 0.5, 0.75], ["Ge", "4e", 0, 0, 0.3847]], "relaxed_in": "r²SCAN", "starting_structure": "a calculated one from the Open Quantum Materials Database"}, "ground_state": {"method": "r²SCAN", "program": "dft", "energy_above_hull_meV_per_atom": 26, "magnetic_order": "ferromagnetic"}, "notes_on_the_results": {"notes": ["With 2% less and more volume (steps of 0.02 in ln V), and the shape and atoms relaxed, in the same magnetic order, the pressure changes by +1.80 and −1.64 GPa, which is a bulk modulus of 85.8 GPa. Each 1% of volume changes a by 0.32% and c by 0.35%.", "The integral of the spin density's size, which is 0.94 μB per atom, changes by −0.62% when squeezed and by +0.61% when stretched, so d ln m/d ln V is 0.31. The net moment changes by −0.012 and +0.012 μB per formula unit."]}, "run_times": {"this_property": ["r²SCAN relaxation in a fixed cell, 5 runs (5 atoms, 864 k-points, spin-polarised): from 12 s (1 step) to 16 s (3 steps) on 16 vCPUs, summing to 72 s."]}}